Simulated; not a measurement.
{"formula": "NbV3Mo2", "space_group": "P4/mmm", "property": "Bader charges", "method": {"name": "r²SCAN, with Bader's analysis of the density", "program": "our DFT code", "known_error": "In our tests on over 100 crystals, our DFT code's and VASP's mean charges of an element differed by 0.01 e in the median, and by about 0.3 e at most, in perchlorates, where our DFT code's match a calculation with all the electrons."}, "notes": ["Sites are numbered by element in the order of the structure's list, and are given only where an element's atoms differ by 0.05 e or more.", "A Bader charge is not an oxidation state: in a salt it's usually smaller, and in an alloy it also counts how the atoms share the space.", "Our own script averages the atoms' charges, and gives any maximum of the density on a bond between two like atoms of a non-metal or metalloid to those atoms.", "Electrons between the atoms, as in an electride, count as an atom's unless the density has a maximum there."], "structure": {"cell": {"a": 3.077, "c": 9.343}, "sites": [["Nb", "1a", 0, 0, 0], ["V", "1d", 0.5, 0.5, 0.5], ["V", "2h", 0.5, 0.5, 0.1785], ["Mo", "2g", 0, 0, 0.3351]], "relaxed_in": "r²SCAN", "starting_structure": "a calculated one from the Alexandria database"}, "values": {"mean_charges_e": {"Nb": -0.07, "V": 0.49, "Mo": -0.7}, "charges_of_unlike_sites_e": {"V1": 0.65, "V2": 0.41}, "mean_basin_volumes_Å3": {"Nb": 17.6, "V": 11.5, "Mo": 18.1}}, "ground_state": {"method": "r²SCAN", "program": "our DFT code", "energy_above_hull_meV_per_atom": 46, "magnetic_order": "none"}, "run_times": {"this_property": ["Our DFT code, r²SCAN single point with Bader charges (6 atoms, 972 k-points): 26 s on 4 vCPUs (AMD EPYC)."]}}